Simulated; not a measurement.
{"property": "capture of carriers at a defect's level", "host": "wurtzite AlN", "formula": "AlN", "space_group": "P6_3mc", "defect": "Ca on a site of Al next to Hf on a site of Al", "symbol": "Ca_Al–Hf_Al", "level": "(+2/+1)", "series": ["Capture at the levels of Ca_Al–Hf_Al in wurtzite AlN", "Capture at the (+2/+1) level of Ca_Al in wurtzite AlN, alone and with a neighbouring defect", "Capture at the (+2/+1) level of Hf_Al in wurtzite AlN, alone and with a neighbouring defect"], "method": "Every value is calculated by DFT, and not measured, in our plane-wave PAW DFT code. Each is under its method's name: the screened hybrid HSE06; DD-r²SCAN, which is r²SCAN with a share of 1/ε∞ = 0.236 of unscreened exact exchange; the middle-range hybrid HISS; or plain r²SCAN, whose gap is too narrow. The cell has 160 sites, on r²SCAN's lattice, with one mean-value k-point and smooth cutoffs centred on 480 eV (HSE06 and HISS) and 510 eV (DD-r²SCAN and r²SCAN). Each charge's start came from a search of many sites, shapes and spins in r²SCAN and HSE06, on an earlier build. HSE06 relaxed those starts. To find two states that a downhill path joins, one charge's structure is then given the other charge and relaxed. Each method relaxed both states at those spins, and followed each along the line through the minima, with closed shells kept unpolarised. Lower electronic states were searched for at both minima's structures, and not at the other points. The points take a looser SCF tolerance than the default, which moved a test's energy by under 0.2 meV. Where the carrier leaves its orbital on the defect, the difference of the two curves is extended as a straight line. Levels have Kumagai and Oba's correction (Phys. Rev. B 89, 195205), and count from that method's own band edges. The ions beyond the cell are added, as a second vibration that a point charge displaces, to the relaxation energies, Huang–Rhys factors, light, barriers and cross-sections. Cross-sections follow Alkauskas, Yan and Van de Walle (Phys. Rev. B 90, 075202), on each method's anharmonic curves. All take HSE06's electron–phonon coupling with the bands within 26 meV of the edge, uncorrected for the cell's charge, and a point charge's Sommerfeld factor at HSE06's harmonic mean mass. That analysis is by our own code. There is no spin–orbit coupling, dispersion term, vibrational entropy or narrowing of the gap by vibrations.", "lab_check": {"result": "This kind missed most of the marks that were set before it was compared with measurements. Only its levels passed. The figures are HSE06's, mostly for Si, Ge and GaN, and no gate oxide or silicon nitride was checked.", "levels": "Passed in HSE06 and DD-r²SCAN, and missed in the other two. 55 of 57 were found, and missed by 0.13 eV on average (10% of the gap), and by up to 0.67. DD-r²SCAN's missed by 0.13, HISS's by 0.18 and r²SCAN's by 0.28. Differences within a host missed by 0.14 eV, which is 90% of their mean size, though those over 0.2 eV had the right sign in 93% of pairs. The only three in oxides (Ga₂O₃ and ZnO) were all about 0.4 eV too shallow (34 to 71% of their depth). HSE06's gaps of GaN and AlN are 8% too narrow, and the other hybrids' 5 to 16% too wide. Oxides' gaps may be further off.", "relaxation_energies": "Missed. 20 were too large by 0.17 eV on average (53% of the measured mean), as an offset and not a factor, and the other hybrids' were larger still. In GaN about 0.07 eV of that comes from how the measured ones are defined. Changes within a host were good to 28%, and those over 0.1 eV had the right sign in 96% of pairs. Ten phonon energies were 37% too low, largely as they leave out the ions beyond the cell.", "light": "Missed. All 16 energies were too low, by 0.45 eV on average (17%; DD-r²SCAN's missed by 12% and HISS's by 11%) and by up to 1.3 in ZnO, though changes over 0.2 eV within a host all had the right sign. Ten widths in GaN were within 11% on average, but their order was unreliable.", "cross_sections": "Missed badly. 30 of 44 got a value. The 16 that release under three times their relaxation energy were off by a median factor of 10, and by up to 10⁵. The other 14 were off by a median factor of about 6,000, and by up to 10¹⁰ or more, nearly all too low, as were all 7 at attractive centres.", "barriers": "Missed. The cross-sections' own had a value for only 11, which missed by 0.02 eV on average, or as much as their size. Of the 16 classical barriers on the curves, 8 were under 0.1 eV, and the rest were 0.12 to 2.3 eV. So a high barrier or a small cross-section here doesn't show that the real capture is slow."}, "known_error": "A random sample, of 69 levels of 25 defects, was repeated in HSE06 in a cell about twice as large, at one k-point. In gaps over 2 eV the levels moved by 0.3% of the gap on average, the relaxation energies by 1.5% of their mean and the barriers by 5% of theirs. In narrower gaps those were 1.3%, 7% and 27%, the last mostly in a few cases. Cross-sections typically moved under twofold, but at worst by over 10⁵ (in Ge). By the later, fuller set of those repeats, about one in nine distances between the minima, and one in seven Huang–Rhys factors, moved by 10% or more. Searching 26 crossings in all coordinates changed their barriers by about 20% of their mean, and lowered 5 by over 0.1 eV. In a small cell, VASP's HSE06 repeated 172 sums of the two relaxation energies to 0.3% of their mean in the wider gaps, and to 0.5% in the narrower. In one more it ended in another electronic state, and was 55% higher. A barrier that rests on an extended curve is rough. Searching 61 defects again, with three times the random moves, found a lower state at 7 of their 183 stable charges (4%).", "definitions": "Q is the mass-weighted distance along the straight line from the higher charge's minimum (x = 0) to the lower's (x = 1). A charge's relaxation energy is its energy at the other's structure above its own minimum. Its phonon energy is from the cell's curvature along Q about that minimum, and its Huang–Rhys factor counts the phonons in its relaxation. A barrier on the curves is the least classical energy at which the two states meet, with the carrier at its band's edge. Tunnelling or a crossing off the line can make a real activation energy far lower, and a repulsive centre's field adds to it. Marcus's is (released − λ)²/4λ, for the mean relaxation energy λ, where the two are within twofold. A capture is inverted if it releases more than the final charge's relaxation energy. Light's energies are vertical ones, between the level and that band's edge. They're given where they lie in the gap and both charges keep the carrier on the defect, and don't show that it glows. A width is at half height, for a Gaussian. It takes one vibration along the line for all those in the cell, and so is narrower than they would give wherever soft and stiff ones both take part. A cross-section is for direct capture by many phonons alone, into one final structure, and is the coefficient over √(3kT/m), with the density-of-states mass. It leaves out capture through excited or hydrogen-like states, other vibrations, Auger capture and light, so a real one can be far larger. The carrier is taken to be in its band, though many oxides trap holes by themselves. A host's atom between the sites, with an empty site beside it, has sometimes just swung aside by about 1 Å, with its bonds whole. A small v is a vacancy.", "notes_with_values_in_HSE06_unless_they_name_another_method": ["Some of these results are doubtful; see the notes after them."], "band_gap_eV": {"HSE06": 5.59, "DD-r²SCAN": 6.65, "HISS": 6.62, "r²SCAN": 4.91}, "level_above_valence_band_eV": {"HSE06": 0.17, "DD-r²SCAN": 0.69, "HISS": 0.59, "r²SCAN": -0.29}, "distance_between_the_minima_u½Å": {"HSE06": 1.4, "DD-r²SCAN": 1.43, "HISS": 1.44, "r²SCAN": 1.1}, "longest_move_of_an_atom_Å": {"HSE06": 0.13, "DD-r²SCAN": 0.14, "HISS": 0.14, "r²SCAN": 0.1}, "part_of_each_relaxation_energy_from_ions_beyond_the_cell_eV": 0.2, "states": [{"charge": 2, "net_spin_μB": 2, "structure_in_HSE06": "One Ca lies on a 4-fold site of Al, with 5 N at 2.18 to 2.71 Å. One Hf lies on a 4-fold site of Al, with 4 N at 1.99 to 2.05 Å. Those two atoms are 3.30 Å apart.", "relaxation_is_a_rough_one_from_an_extended_curve_in": "r²SCAN", "relaxation_energy_eV": {"HSE06": 0.72, "DD-r²SCAN": 0.83, "HISS": 0.89, "r²SCAN": 0.46}, "phonon_energy_meV": {"HSE06": 48, "DD-r²SCAN": 50, "HISS": 52, "r²SCAN": 47}, "Huang_Rhys_factor": {"HSE06": 13.0, "DD-r²SCAN": 14.0, "HISS": 15.0, "r²SCAN": 7.4}}, {"charge": 1, "net_spin_μB": 1, "structure_in_HSE06": "One Ca lies on a 4-fold site of Al, with 5 N at 2.15 to 2.76 Å. One Hf lies on a 4-fold site of Al, with 4 N at 1.98 to 2.05 Å. Those two atoms are 3.27 Å apart.", "relaxation_energy_eV": {"HSE06": 0.69, "DD-r²SCAN": 0.85, "HISS": 0.92, "r²SCAN": 0.47}, "phonon_energy_meV": {"HSE06": 51, "DD-r²SCAN": 54, "HISS": 56, "r²SCAN": 47}, "Huang_Rhys_factor": {"HSE06": 11.0, "DD-r²SCAN": 14.0, "HISS": 15.0, "r²SCAN": 7.4}}], "electron_capture": {"reaction": "Ca_Al–Hf_Al(+2) + e⁻ → Ca_Al–Hf_Al(+1)", "centre": "attractive", "energy_released_eV": {"HSE06": 5.43, "DD-r²SCAN": 5.96, "HISS": 6.03, "r²SCAN": 5.2}, "barrier_rests_on_an_extended_curve_in": "HSE06, DD-r²SCAN, HISS and r²SCAN", "barrier_on_the_curves_eV": {"HSE06": "over 2.5", "DD-r²SCAN": "over 2.5", "HISS": "over 2.5", "r²SCAN": "over 2.5"}, "Marcus's_barrier_eV": {"HSE06": "over 2.5", "DD-r²SCAN": "over 2.5", "HISS": "over 2.5", "r²SCAN": "over 2.5"}, "emitted_light_eV": {"HSE06": 4.74, "DD-r²SCAN": 5.11, "HISS": 5.11, "r²SCAN": 4.73}, "its_width_at_0_K_eV": {"DD-r²SCAN": 0.53, "HISS": 0.57, "r²SCAN": 0.42}, "doubts_on_the_cross_section": "In HSE06 the capture releases over three times its relaxation energy, where one vibration gives far too little, and other routes usually take over. An attractive centre often captures much faster through its hydrogen-like states.", "direct_multiphonon_cross_section_at_300_K_cm²": {"HSE06": "under 1e-24", "DD-r²SCAN": "under 1e-24", "HISS": "under 1e-24", "r²SCAN": "under 1e-24"}, "in_HSE06": {"coupling_eV_per_u½Å": 0.014, "coupling_taken_at": "Ca_Al–Hf_Al(+1)", "Sommerfeld_factor_at_300_K": 22.0}}, "hole_capture": {"reaction": "Ca_Al–Hf_Al(+1) + h⁺ → Ca_Al–Hf_Al(+2)", "centre": "repulsive", "energy_released_eV": {"HSE06": 0.17, "DD-r²SCAN": 0.69, "HISS": 0.59, "r²SCAN": -0.29}, "barrier_on_the_curves_eV": {"DD-r²SCAN": 0.01, "HISS": 0.03}, "Marcus's_barrier_eV": {"HSE06": 0.1, "DD-r²SCAN": 0.01, "HISS": 0.03, "r²SCAN": 0.31}, "absorbed_light_that_frees_the_carrier_eV": {"HSE06": 0.86, "DD-r²SCAN": 1.53, "HISS": 1.51, "r²SCAN": 0.17}, "doubts_on_the_cross_section": "In HISS the curves cross close to the minimum at which the coupling was taken, where a coupling that is linear in the move vanishes, so the cross-section may be off tenfold or more, mostly by being too small.", "direct_multiphonon_cross_section_at_300_K_cm²": {"HSE06": 1.2e-19, "HISS": 3.6e-19, "r²SCAN": 1.9e-22}, "its_range_among_the_hybrids_in_decades": 0.5, "in_HSE06": {"coupling_eV_per_u½Å": 0.065, "coupling_taken_at": "Ca_Al–Hf_Al(+1)", "Sommerfeld_factor_at_300_K": 0.0011, "coefficient_at_300_K_cm³_per_s": 1.1e-12, "cross_section_cm²": {"150 K": 5.5e-21, "450 K": 6.7e-19}, "its_activation_energy_near_300_K_eV": 0.12}}, "agreement_between_methods": {"the_level_lies": {"in the gap's lower half": "HSE06, DD-r²SCAN and HISS", "outside the gap": "r²SCAN"}, "the_lower_barrier_on_the_curves_is": {"the hole's": "HSE06, DD-r²SCAN, HISS and r²SCAN"}, "the_electron's_capture_is": {"inverted": "HSE06, DD-r²SCAN, HISS and r²SCAN"}, "the_hole's_capture_is": {"not inverted": "HSE06, DD-r²SCAN, HISS and r²SCAN"}, "range_of_λ_among_the_hybrids_as_percent_of_its_mean": 24}, "atoms_in_HSE06": {"orbital_that_takes_the_carrier": "By Löwdin's projections at x = 0.5 and one k-point, which can make like atoms differ, it has 60% on N7 (mostly p), 6% on N10 (mostly p), 5% on Ca1 (mostly d) and 5% on N9 (mostly p), and 5% on the half of the atoms that is furthest from the defect.", "bonds_and_near_distances_that_change_most_Å_from_+2_to_+1": ["Al1–N7 1.947 → 1.845", "Al2–N7 1.908 → 1.830", "Al3–N7 1.903 → 1.825", "N8–Ca1 2.712 → 2.763", "N7–Ca1 2.205 → 2.155", "Al1–N8 1.903 → 1.945"], "columns": "atom | place at x = 0, in Å from the defect's middle | move to x = 1, in Å | moments at x = 0 and 1, in μB | Bader charges likewise", "nearest_atoms": ["Ca1 | 0.85 -0.49 -1.33 | 0.02 0.07 0.04 | 0.14 0.07 | 1.46 1.44", "Hf1 | -0.85 0.49 1.33 | -0.01 0.00 0.01 | 0.00 0.00 | 2.38 2.37", "N1 | 0.84 -0.49 0.92 | -0.01 0.02 0.05 | 0.00 0.00 | -2.15 -2.15", "N2 | -0.83 2.44 0.77 | 0.00 0.00 0.00 | 0.00 0.00 | -2.28 -2.29", "N3 | -2.53 -0.49 0.76 | -0.01 -0.01 0.00 | 0.00 0.00 | -2.28 -2.29", "N4 | -0.84 0.49 3.38 | -0.01 0.00 0.01 | 0.00 0.00 | -2.28 -2.29", "N5 | -1.02 0.59 -1.65 | -0.02 0.01 -0.01 | 0.02 0.01 | -2.36 -2.38", "N6 | 2.64 0.69 -1.81 | 0.03 0.02 -0.01 | 0.65 0.64 | -1.79 -1.79", "N7 | 0.72 -2.64 -1.81 | 0.00 0.12 0.05 | 0.65 0.02 | -1.79 -2.37", "N8 | 0.73 -0.42 -4.04 | 0.00 0.01 -0.01 | 0.02 0.01 | -2.46 -2.46", "Al1 | 0.72 -2.30 -3.73 | 0.00 -0.01 0.13 | 0.02 0.00 | 2.48 2.48", "Al2 | 2.37 -3.23 -1.05 | -0.09 0.03 -0.04 | 0.02 0.00 | 2.48 2.48", "Al3 | -0.94 -3.20 -1.06 | 0.09 0.03 -0.04 | 0.02 0.00 | 2.48 2.48", "N9 | 2.29 -4.96 -1.69 | 0.01 -0.01 0.01 | 0.05 0.00 | -2.44 -2.48", "N10 | -0.85 -4.94 -1.68 | -0.02 -0.02 0.01 | 0.06 0.00 | -2.44 -2.48"]}, "curves_in_HSE06": {"columns": "x | Q in u½Å | the cell's energy in eV above its own minimum, of Ca_Al–Hf_Al(+2) | of Ca_Al–Hf_Al(+1). Brackets mark a point that the curve leaves out, as one charge's electrons are changing their state there or before it, and a dash one that wasn't obtained.", "points": ["-2.27 | -3.17 | 2.572 | –", "-1.63 | -2.29 | 1.387 | –", "-1.06 | -1.48 | 0.593 | (1.306)", "-0.51 | -0.71 | 0.139 | (0.790)", "0.00 | 0.00 | 0.000 | (0.491)", "0.25 | 0.35 | 0.034 | 0.311", "0.50 | 0.70 | 0.136 | 0.146", "0.75 | 1.05 | 0.302 | 0.038", "1.00 | 1.40 | 0.522 | 0.000", "1.48 | 2.08 | (0.913) | 0.150", "1.97 | 2.75 | – | 0.609", "2.45 | 3.43 | – | 1.406", "2.96 | 4.14 | – | 2.605"]}, "host_crystal": {"primitive_cell_Å": ["3.1071 0.0000 0.0000", "-1.5536 2.6908 0.0000", "0.0000 0.0000 4.9789"], "supercell_matrix": [[-4, 0, 0], [1, -2, 2], [2, 5, 0]], "nearest_image_Å": 12.4, "means_over_directions_in_r²SCAN": {"optical_permittivity": 4.24, "static_permittivity": 8.23, "mean_longitudinal_optical_phonon_meV": 113}, "masses_of_one_band_and_valley_in_HSE06": {"electron": {"density_of_states": 0.3, "harmonic_mean": 0.3}, "hole": {"density_of_states": 1.6, "harmonic_mean": 0.64}}}, "notes_on_the_results": {"notes_with_values_in_HSE06_unless_they_name_another_method": ["In the search for starts this pair at +2 lay above its separated parts at every Fermi level, so there it isn't bound, and would last only while they can't move.", "In HSE06 the carrier changes its orbital on the defect between the minima. The curves keep to one orbital, so barriers beyond that change are less sure.", "In r²SCAN the level lies outside the gap, so one of the two charges would give up its carrier to a band."]}, "run_times": ["HSE06 relaxation and search for lower electronic states in our DFT code, 3 runs (160 atoms): 20 to 27 s each on one H100.", "HSE06 in our DFT code: both charges' relaxations, the points of both curves, and the searches for lower electronic states (160 atoms): 166 s on one H100.", "HSE06 relaxation of the perfect supercell, and band edges in the primitive cell, in our DFT code (160 atoms): 16 s on one H200.", "HSE06 electron–phonon couplings with the band edges in our DFT code (160 atoms): 120 s on one H100.", "DD-r²SCAN in our DFT code: both charges' relaxations, the points of both curves, and the searches for lower electronic states (160 atoms): 175 s on one H100.", "DD-r²SCAN relaxation of the perfect supercell, and band edges in the primitive cell, in our DFT code (160 atoms): 17 s on one H200.", "HISS in our DFT code: both charges' relaxations, the points of both curves, and the searches for lower electronic states (160 atoms): 196 s on one H100.", "HISS relaxation of the perfect supercell, and band edges in the primitive cell, in our DFT code (160 atoms): 34 s on one H200.", "r²SCAN in our DFT code: both charges' relaxations, the points of both curves, and the searches for lower electronic states (160 atoms): 706 s on 32 vCPUs (AMD EPYC 9755).", "r²SCAN relaxation of the perfect supercell, and band edges in the primitive cell, in our DFT code (160 atoms): 12 s on one H200."]}